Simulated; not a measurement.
{"material": "amorphous Al₈₈Nb₇Ti₅ oxide", "family": "optical oxide films and glasses", "design": {"base": "Al", "second": "Nb", "second_percent": 7, "third": "Ti", "third_percent": 5, "fourth": null, "fourth_percent": 0}, "nominal_atomic_percent": {"Al": 33.91, "Nb": 2.7, "O": 61.46, "Ti": 1.93}, "method": "One cell of this glass, which learned potentials quenched from the melt and DFT then relaxed. One cell's values scatter about the glass's. Springs kept the hot anions from pairing. So fast a quench leaves more disorder than a real glass has, and the composition may really crystallise or unmix. VASP then calculated the cells in r²SCAN+rVV10 at one k-point, without spin. A cell counts as relaxed if no force is over 0.15 eV/Å. A learned potential proposes how the ions follow a strain or a field, and directions in which it slides are pinned. That can leave one cell's modulus a fifth too high. The moduli are Voigt's averages, an upper bound. Neighbours are counted within 1.32 times the cation's usual distance to its three nearest anions, and their means are over the cations. The mean bond length averages each kind of bond's median. The formation energy is from the elements' crystals and molecules, whose runs had their own cutoff and k-meshes, with no correction. The electrons' responses are plain r²SCAN's. The spectrum is of independent electrons on a finer mesh, with the empty bands raised by HSE06's shift. Tauc's line is fitted where α is 30,000 to 200,000 per cm, and no gap is given where it ends well below the cells' lowest transitions. The index is at 633 nm, from ε∞ in a finite field, with that spectrum's dispersion.", "check_against_measurements": {"summary": "Against measurements on dense films and bulk glasses of oxides and oxynitrides, this method's mean error, and its root-mean-square error in a change, were: density 1% low and 5% (45 cases); Young's modulus 18% low and 21% (29 cases); index 1% high and 3% (34 cases); dielectric constant κ 3% low and 37% (76 cases); Tauc gap 13% low and 23% (31 cases, and 1 with no value). Over amorphous materials of all sorts, they were 1% high and 2% for 50 bond lengths, and 1% high and 13% for 53 coordination numbers. No formation energy or thermal conductivity was compared.", "properties": {"density": {"bar": "met", "least_change_taken_as_resolved": "12%"}, "Young's modulus": {"bar": "missed, with an error in a change of 21% (23% among films), against a bar of 11% and 64% for predicting no change", "least_change_taken_as_resolved": "26%"}, "refractive index": {"bar": "missed, with an error in a change of 4.1% among films, against a bar of 3.5% and 19% for predicting no change", "least_change_taken_as_resolved": "7%"}, "dielectric constant κ": {"bar": "missed, with an error in a change of 37% (45% among films), against a bar of 15% and 90% for predicting no change", "least_change_taken_as_resolved": "57%"}, "Tauc gap": {"bar": "missed, with an error in a change of 23%, against a bar of 9% and 39% for predicting no change", "least_change_taken_as_resolved": "26%"}, "mean bond length": {"bar": "missed, with an error in a change of 2.7% among films, against a bar of 2% and 22% for predicting no change", "least_change_taken_as_resolved": "4%"}, "mean coordination number": {"bar": "missed, with an error in a change of 13% (15% among films), against a bar of 10% and 69% for predicting no change", "least_change_taken_as_resolved": "17%"}}}, "atoms_in_the_cell": {"Al": 33, "Nb": 3, "O": 61, "Ti": 2}, "density_g_per_cm3": 3.426, "youngs_modulus_gpa": 130.28, "mean_coordination": 4.632, "mean_bond_length_angstrom": 1.821, "formation_energy_ev_per_atom": -3.179, "static_dielectric_constant": 10.158, "refractive_index": 1.784, "tauc_gap_ev": 4.371, "bulk_modulus_gpa": 101.308, "shear_modulus_gpa": 50.666, "electronic_dielectric_constant": 3.109, "hse06_gap_between_levels_at_gamma_ev": 3.976, "failures": [], "structure_from_the_learned_potential": {"cubic_cell_side_angstrom": 10.299, "positions_angstrom": {"Al": [[3.043, 7.92, 4.17], [9.837, 3.088, 2.083], [8.94, 6.455, 5.949], [2.276, 2.464, 6.234], [4.245, 1.095, 2.983], [2.438, 3.567, 1.939], [2.006, 2.828, 9.265], [3.296, 5.149, 4.748], [8.569, 4.899, 3.713], [9.643, 2.077, 5.196], [1.936, 5.611, 9.405], [6.948, 2.195, 3.953], [1.556, 0.018, 4.35], [4.634, 7.136, 0.929], [5.935, 4.713, 0.084], [7.559, 3.772, 6.666], [6.381, 1.222, 7.747], [4.441, 3.642, 7.523], [9.134, 0.152, 2.817], [10.265, 7.691, 3.324], [7.201, 8.006, 2.871], [8.844, 9.379, 7.085], [2.671, 8.45, 9.508], [5.729, 9.594, 0.518], [2.214, 6.408, 1.958], [0.265, 4.312, 7.209], [1.392, 7.245, 6.749], [3.791, 0.635, 8.226], [1.623, 0.652, 1.283], [9.359, 1.811, 8.242], [0.954, 0.037, 7.455], [5.9, 5.281, 3.126], [10.005, 9.263, 0.053]], "Nb": [[5.573, 9.563, 5.617], [9.181, 6.039, 0.541], [5.722, 6.511, 7.752]], "O": [[2.563, 0.471, 2.91], [5.284, 8.11, 6.808], [6.866, 3.851, 3.401], [1.96, 0.774, 5.905], [4.843, 5.768, 4.38], [1.358, 8.607, 3.941], [7.873, 1.343, 2.654], [3.423, 3.638, 5.677], [5.0, 0.578, 1.487], [7.731, 1.637, 8.848], [8.144, 4.954, 5.481], [2.16, 7.131, 8.347], [0.571, 6.924, 1.887], [6.03, 2.938, 7.189], [2.417, 4.948, 3.051], [6.034, 8.158, 1.567], [1.752, 4.291, 8.162], [7.857, 2.302, 5.494], [8.846, 8.73, 2.994], [3.85, 9.307, 4.804], [2.491, 6.681, 5.374], [1.528, 9.277, 0.29], [6.574, 8.863, 4.261], [9.651, 6.447, 4.325], [0.784, 1.727, 8.589], [4.657, 3.702, 9.435], [10.202, 0.68, 4.125], [5.459, 6.421, 9.6], [3.184, 2.303, 7.844], [3.956, 2.715, 2.172], [0.515, 8.784, 6.591], [3.484, 7.461, 2.551], [9.41, 4.812, 2.034], [6.325, 2.941, 0.73], [9.212, 2.533, 0.523], [8.206, 7.785, 6.73], [5.147, 5.438, 1.528], [5.476, 1.197, 4.219], [0.69, 3.132, 5.937], [9.08, 3.493, 7.659], [2.143, 4.122, 0.277], [9.499, 3.249, 3.802], [2.863, 6.606, 0.313], [9.726, 9.791, 8.686], [2.527, 9.776, 8.23], [7.06, 5.323, 7.599], [4.849, 0.625, 6.846], [4.327, 8.684, 10.133], [10.137, 0.181, 1.383], [4.352, 5.396, 7.294], [7.384, 6.285, 3.044], [7.634, 5.231, 10.296], [9.654, 0.836, 6.697], [7.18, 10.167, 6.848], [8.966, 7.878, 0.334], [2.772, 1.526, 0.043], [5.225, 0.886, 9.274], [0.159, 5.668, 9.625], [0.13, 5.993, 6.809], [1.151, 2.39, 1.991], [7.401, 10.163, 0.419]], "Ti": [[4.622, 2.16, 0.4], [7.667, 1.661, 0.51]]}}, "structure_relaxed_by_dft": {"cubic_cell_side_angstrom": 10.279, "positions_angstrom": {"Al": [[3.046, 7.904, 4.161], [9.82, 3.09, 2.098], [8.872, 6.414, 5.992], [2.308, 2.437, 6.213], [4.239, 1.086, 2.988], [2.439, 3.576, 1.932], [2.025, 2.816, 9.23], [3.297, 5.15, 4.738], [8.528, 4.897, 3.716], [9.628, 2.058, 5.198], [1.945, 5.591, 9.373], [6.93, 2.2, 3.953], [1.561, 0.025, 4.312], [4.616, 7.151, 0.914], [5.933, 4.745, 0.034], [7.549, 3.727, 6.676], [6.357, 1.2, 7.74], [4.451, 3.67, 7.49], [9.108, 0.16, 2.807], [10.228, 7.683, 3.35], [7.182, 8.004, 2.852], [8.807, 9.312, 7.111], [2.641, 8.415, 9.479], [5.711, 9.605, 0.496], [2.2, 6.417, 1.942], [0.287, 4.263, 7.189], [1.355, 7.204, 6.726], [3.762, 0.624, 8.275], [1.621, 0.652, 1.252], [9.347, 1.743, 8.237], [0.941, 0.028, 7.41], [5.883, 5.276, 3.079], [9.956, 9.271, 0.061]], "Nb": [[5.552, 9.54, 5.611], [9.181, 6.035, 0.562], [5.873, 6.526, 7.728]], "O": [[2.558, 0.466, 2.872], [5.26, 8.068, 6.735], [6.841, 3.847, 3.376], [1.956, 0.75, 5.882], [4.819, 5.79, 4.315], [1.35, 8.587, 3.96], [7.838, 1.338, 2.652], [3.437, 3.645, 5.672], [5.026, 0.613, 1.496], [7.709, 1.631, 8.838], [8.042, 4.951, 5.478], [2.125, 7.105, 8.316], [0.553, 6.921, 1.908], [6.01, 2.9, 7.163], [2.411, 4.959, 3.036], [6.001, 8.172, 1.561], [1.784, 4.283, 8.126], [7.841, 2.28, 5.486], [8.83, 8.72, 2.972], [3.834, 9.314, 4.761], [2.474, 6.667, 5.366], [1.501, 9.258, 0.278], [6.589, 8.84, 4.265], [9.574, 6.471, 4.366], [0.802, 1.721, 8.554], [4.657, 3.726, 9.394], [10.188, 0.686, 4.101], [5.488, 6.464, 9.559], [3.204, 2.295, 7.819], [3.953, 2.715, 2.174], [0.41, 8.719, 6.612], [3.462, 7.481, 2.523], [9.404, 4.812, 2.06], [6.323, 2.97, 0.702], [9.186, 2.55, 0.53], [8.089, 7.679, 6.883], [5.125, 5.443, 1.487], [5.455, 1.22, 4.23], [0.721, 3.104, 5.908], [9.091, 3.428, 7.621], [2.183, 4.106, 0.261], [9.468, 3.247, 3.816], [2.85, 6.617, 0.294], [9.668, 9.831, 8.686], [2.494, 9.737, 8.196], [7.106, 5.203, 7.707], [4.822, 0.574, 6.884], [4.298, 8.699, 10.098], [10.108, 0.211, 1.377], [4.486, 5.425, 7.242], [7.37, 6.277, 2.997], [7.633, 5.236, 0.031], [9.638, 0.814, 6.667], [7.17, 10.121, 6.853], [8.948, 7.868, 0.313], [2.79, 1.499, 0.007], [5.232, 0.878, 9.292], [0.176, 5.62, 9.63], [0.104, 5.942, 6.799], [1.157, 2.397, 1.975], [7.406, 10.131, 0.415]], "Ti": [[4.636, 2.195, 0.414], [7.651, 1.661, 0.51]]}}, "run_times": ["melt and quench on the learned potential PET-MAD-S 1.6 (with VASP's single points, to correct its pressure), 6 runs (98 to 104 atoms): 5,144 to 6,504 s each on 4 vCPUs (AMD EPYC).", "r²SCAN+rVV10 relaxation in VASP, 6 runs (98 to 104 atoms): 306 to 693 s each on 16 vCPUs (AMD EPYC, Intel Xeon).", "r²SCAN response to a field in VASP, 4 runs (98 to 104 atoms): 586 to 1,957 s each on 16 vCPUs (AMD EPYC, Intel Xeon).", "r²SCAN+rVV10 force constants in VASP, 4 runs (98 to 104 atoms): 557 to 873 s each on 16 vCPUs (AMD EPYC, Intel Xeon).", "r²SCAN+rVV10 elastic constants in VASP, 6 runs (98 to 104 atoms): 736 to 1,431 s each on 16 vCPUs (AMD EPYC).", "HSE06 levels in VASP, 4 runs (98 to 104 atoms): 94 to 172 s each on 16 vCPUs (AMD EPYC, Intel Xeon).", "r²SCAN optical spectrum in VASP, 4 runs (98 to 104 atoms): 450 to 727 s each on 16 vCPUs (AMD EPYC)."]}